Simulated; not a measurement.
{"formula": "Sr4PtCu3", "space_group": "Pmm2", "property": "relaxed structure and formation energy", "method": {"name": "r²SCAN", "program": "our DFT code", "known_error": "On alloys and other crystals with few anions or none in our tests, it missed measured formation enthalpies by 0.05 eV per atom and volumes by 1.5% on average. Its competing phases and elements may have used any of our builds. Put on one zero, their energies agreed within 0.13 meV per atom in nine of ten, but about one magnetic run in fifty ended in another state."}, "notes": ["A learned potential took the relaxation's first steps, and DFT finished it. No distortion of lower symmetry was looked for, except any that an order of spins or orbitals brings, so the crystal may be unstable against one.", "The values with spin–orbit coupling rest on a further run, with no atom moved. All the others leave it out. In our tests on six compounds, our DFT code and VASP differed by 0.01 eV per atom on average in the coupling's effect on the formation energy.", "The hull is built from a list of measured and predicted phases of these elements, in the same method. Most of those were relaxed by a learned potential and then loosely by DFT, which in a few left the potential's cell as it was.", "In our tests the cohesive energies of 22 transition metals missed by 0.4 eV per atom on average, and a compound carries its elements' errors in proportion.", "The states at the Fermi level are averaged over about 0.1 eV.", "A label such as Sr1 counts that element's sites, in the structure's order.", "The formation energy is relative to fcc Sr (ferromagnetic in r²SCAN, unlike the real metal; the moments lower that metal by about 8 meV per Sr atom), fcc Pt and fcc Cu.", "Our list of phases has no other structure of this formula, so none was compared."], "values": {"formation_energy_eV_per_atom": -0.283, "energy_above_hull_meV_per_atom": 34, "cohesive_energy_eV_per_atom": 3.35, "band_gap_eV": 0.0, "states_at_fermi_level_per_eV_per_atom": 0.44, "unenhanced_sommerfeld_coefficient_mJ_per_K2_per_mol_of_atoms": 1.05, "density_g_per_cm3": 5.52, "volume_Å3_per_atom": 27.7, "magnetic_order": "none", "formation_energy_with_spin_orbit_eV_per_atom": -0.269, "band_gap_with_spin_orbit_eV": 0.0, "states_at_fermi_level_with_spin_orbit_per_eV_per_atom": 0.44, "dimensions_of_bonding": 3, "is_polar": true, "nearest_neighbours_Å": {"Cu–Cu": 2.48, "Pt–Cu": 2.59, "Sr–Cu": 3.11, "Sr–Pt": 3.14}, "neighbours": {"Sr1": "6 Cu (2 at 3.14 and 4 at 3.30 Å), 1 Pt at 3.29 Å and 6 Sr (4 at 3.94 and 2 at 3.95 Å)", "Sr2": "7 Cu (2 at 3.11, 4 at 3.28 and 1 at 3.51 Å) and 6 Sr (2 at 3.95 and 4 at 4.08 Å)", "Sr3": "2 Pt at 3.14 Å, 5 Cu (4 at 3.23 and 1 at 3.68 Å) and 6 Sr (2 at 3.80 and 4 at 4.08 Å)", "Sr4": "3 Cu (2 at 3.13 and 1 at 3.52 Å), 4 Pt at 3.23 Å and 6 Sr (2 at 3.80 and 4 at 3.94 Å)", "Pt": "2 Cu at 2.59 Å (116° apart) and 7 Sr (2 at 3.14, 4 at 3.23 and 1 at 3.29 Å)", "Cu1": "2 Pt at 2.59 Å (116° apart) and 7 Sr (2 at 3.13, 4 at 3.23 and 1 at 3.51 Å)", "Cu2": "2 Cu at 2.48 Å (125° apart) and 7 Sr (2 at 3.14, 4 at 3.28 and 1 at 3.68 Å)", "Cu3": "2 Cu at 2.48 Å (125° apart) and 7 Sr (2 at 3.11, 4 at 3.30 and 1 at 3.52 Å)"}, "lowest_mixture_of_other_formulas": [{"formula": "SrCu3", "space_group": "R-3m", "share_of_atoms": 0.5, "formation_energy_eV_per_atom": -0.062, "structure_is_from": "OQMD"}, {"formula": "Sr3Pt", "space_group": "P6_322", "share_of_atoms": 0.5, "formation_energy_eV_per_atom": -0.571, "structure_is_from": "OQMD"}], "energy_above_that_mixture_meV_per_atom": 34}, "structure": {"cell": {"a": 4.402, "b": 4.399, "c": 11.445}, "sites": [["Sr", "1a", 0, 0, 0], ["Sr", "1b", 0, 0.5, 0.2871], ["Sr", "1c", 0.5, 0, 0.5171], ["Sr", "1d", 0.5, 0.5, 0.7883], ["Pt", "1a", 0, 0, 0.7127], ["Cu", "1b", 0, 0.5, 0.5935], ["Cu", "1c", 0.5, 0, 0.1952], ["Cu", "1d", 0.5, 0.5, 0.0955]], "relaxed_in": "r²SCAN", "before_relaxation": {"source": "a calculated one from the Alexandria database", "space_group": "Pmm2", "cell": {"a": 4.423, "b": 4.439, "c": 11.467}, "sites": [["Sr", "1a", 0, 0, 0], ["Sr", "1b", 0, 0.5, 0.289], ["Sr", "1c", 0.5, 0, 0.5179], ["Sr", "1d", 0.5, 0.5, 0.7885], ["Pt", "1a", 0, 0, 0.7148], ["Cu", "1b", 0, 0.5, 0.5922], ["Cu", "1c", 0.5, 0, 0.2001], ["Cu", "1d", 0.5, 0.5, 0.093]]}}, "notes_on_the_results": {"notes": ["The relaxed crystal is itself among the listed phases, one from Alexandria.", "No lower state came from starting with parallel spins."]}, "run_times": {"relaxation_and_ground_state": ["The learned potential PET-MAD, first guess at the structure, which DFT may not use (8 atoms): 15 s on 4 vCPUs (Intel Xeon).", "Our DFT code, r²SCAN single point, 5 runs (8 atoms): from 14 s (168 k-points, light settings) to 31 s (384 k-points) on 4 vCPUs (AMD EPYC), summing to 2.0 min.", "Our DFT code, r²SCAN relaxation (8 atoms, 196 k-points, 4 steps): 12 s on 16 vCPUs (AMD EPYC).", "Our DFT code, r²SCAN single point with band energies (8 atoms, 196 k-points, bands at 207 k-points): 16 s on 16 vCPUs (AMD EPYC).", "Our DFT code, r²SCAN single point with density of states (8 atoms, 96 k-points, 768-point k-mesh for the density of states): 19 s on 16 vCPUs (AMD EPYC).", "Our DFT code, r²SCAN+SOC single point with density of states (8 atoms, 96 k-points, 768-point k-mesh for the density of states): 57 s on 16 vCPUs (AMD EPYC).", "Together these used 37 vCPU-minutes."]}}